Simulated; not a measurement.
{"formula": "RbNiIrCl6", "space_group": "P312", "property": "band gap", "method": {"name": "HSE06, without phonons or spin–orbit coupling, but for the values that name the coupling", "program": "dft", "known_error": "In our tests on 44 magnetic insulators of 3d metals, HSE06 missed the measured gap, mostly an edge of absorption, by 0.7 eV on average, and was usually too wide."}, "notes": ["The least direct gap is taken within one spin.", "Excitations within a partly filled d shell can absorb light far below this gap.", "That is with the moments along c, and is only an estimate, since a magnet's band edges may be other states in the two methods.", "The remaining notes are on the crystal's structure and ground state.", "r²SCAN+U+rVV10 can choose the wrong magnetic order, or give one to a crystal that really has none."], "caution": "The crystal's structure or ground state is in some doubt; see the notes after the results.", "values": {"band_gap_eV": 3.6, "gap_type": "between opposite spins", "valence_top_at": "M", "conduction_bottom_at": "L", "least_direct_gap_eV": 3.68, "least_direct_gap_at": "L", "band_gap_with_spin_orbit_eV": 3.41, "sizes_of_the_largest_moments_within_atomic_spheres_μB": {"Ni": 1.69}}, "structure": {"cell": {"a": 6.133, "c": 7.384}, "sites": [["Rb", "1a", 0, 0, 0], ["Ni", "1d", "1/3", "2/3", 0.5], ["Ir", "1f", "2/3", "1/3", 0.5], ["Cl", "6l", 0.363, 0.0072, 0.6805]], "relaxed_in": "r²SCAN+U+rVV10 (U = 2.4 eV on Ni)", "starting_structure": "a calculated one from the Alexandria database"}, "ground_state": {"method": "r²SCAN+U+rVV10", "program": "dft", "energy_above_hull_meV_per_atom": 34, "band_gap_eV": 2.36, "band_gap_with_spin_orbit_eV": 2.17, "magnetic_order": "ferromagnetic", "kind_of_order_is_decided_in_this_method": false}, "notes_on_the_results": {"notes": ["The valence top is in the majority spin, and the conduction bottom in the other.", "The gap with spin–orbit coupling is HSE06's, less the 0.19 eV that the coupling takes from the gap in r²SCAN+U+rVV10 on this structure.", "The remaining notes are on the crystal's structure and ground state.", "The magnetic order is undecided, since the lowest states are too close to rank with confidence."]}, "run_times": {"this_property": ["HSE06 single point with band energies (9 atoms, 48 k-points, bands at 3 k-points, spin-polarised): 59 s on 16 vCPUs (Intel Xeon)."]}}